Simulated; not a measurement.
{"formula": "Y3CoGa3", "space_group": "C2/m", "property": "magnetic moments under pressure", "method": {"name": "r²SCAN, from cells of slightly less and more volume with the shape and atoms relaxed, at 0 K", "program": "dft", "known_error": "In our tests of r²SCAN on three strongly magnetic metals, the net moment's fall with pressure was within 12% of the measured one in two of them, but three times too small in YFe₂, and in 29 crystals whose d ln m/d ln V was 1 or more, another meta-GGA found no magnetic order in half, and typically differed by a factor of two in the rest."}, "notes": ["The remaining notes are on the crystal's structure and ground state.", "r²SCAN puts the magnetic metals Cr, Fe and Co too low in energy beside many of their compounds, so one that has been made can seem unstable, most of all where that element is among its competing phases.", "r²SCAN can give a metal moments that are too large, or that the real one lacks, and can choose the wrong order."], "caution": "Some of these results are doubtful; see the notes after them.", "structure": {"cell": {"a": 10.698, "b": 4.287, "c": 14.121, "beta": 110.99}, "sites": [["Y", "4i", 0.0369, 0, 0.385], ["Y", "4i", 0.1014, 0, 0.9225], ["Y", "4i", 0.2476, 0, 0.2314], ["Co", "4i", 0.2575, 0, 0.5918], ["Ga", "4i", 0.3567, 0, 0.4563], ["Ga", "4i", 0.3889, 0, 0.9228], ["Ga", "4i", 0.4552, 0, 0.7616]], "relaxed_in": "r²SCAN", "starting_structure": "a calculated one from the Alexandria database"}, "values": {"log_moment_slope_with_log_volume": null, "hydrostatic_bulk_modulus_GPa": 74.3}, "ground_state": {"method": "r²SCAN", "program": "dft", "energy_above_hull_meV_per_atom": 42, "magnetic_order": "antiferromagnetic"}, "notes_on_the_results": {"notes": ["With 2% less and more volume (steps of 0.02 in ln V), and the shape and atoms relaxed, in the same magnetic order, the pressure changes by +1.56 and −1.41 GPa, which is a bulk modulus of 74.3 GPa. Each 1% of volume changes a by 0.35%, b by 0.34% and c by 0.31%, and the angles too.", "The integral of the spin density's size, which is 0.32 μB per atom, changes by +6.50% when squeezed and by +11.71% when stretched. Those make no single slope, as where the spin state changes. The squeezed side alone gives a d ln m/d ln V of −3.25 and the stretched side 5.86, and neither counts as a result.", "The remaining notes are on the crystal's structure and ground state.", "A non-collinear magnetic order, of which none was calculated, is likely to be lower.", "In its magnetic order, a distortion shifts atoms by up to 0.04 Å, which is averaged out in the structure that is given."]}, "run_times": {"this_property": ["r²SCAN relaxation in a fixed cell, 11 runs (28 atoms, 162 k-points, spin-polarised): from 16 min (4 steps) to 52 min (8 steps) on 16 vCPUs (Intel Xeon), summing to 5.5 h."]}}